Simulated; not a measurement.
{"formula": "CsCrOsO6", "space_group": "P312", "property": "relaxed structure and formation energy", "method": {"name": "r²SCAN", "program": "dft", "known_error": "On oxides and halides in our tests, it missed measured formation enthalpies by 0.07 eV per atom and volumes by 1% on average. Its competing phases and elements may have used any of our builds. Put on one zero, their energies agreed within 0.13 meV per atom in nine of ten, but about one magnetic run in fifty ended in another state."}, "notes": ["A learned potential took the relaxation's first steps, and DFT finished it. No distortion of lower symmetry was looked for, except any that an order of spins or orbitals brings, so the crystal may be unstable against one.", "The values with spin–orbit coupling rest on a further run, with no atom moved and the spins started along c. All the others leave it out.", "The hull is built from a list of measured and predicted phases of these elements, in the same method. Most of those were relaxed by a learned potential and then loosely by DFT, which in a few left the potential's cell as it was.", "In our tests the cohesive energies of 22 transition metals missed by 0.4 eV per atom on average, and a compound carries its elements' errors in proportion.", "Our list of phases has no other structure of this formula, so none was compared.", "Its gap is called direct or indirect in the zone of the magnetic cell, which is 4 times as large as the crystal's primitive cell and folds its bands.", "r²SCAN can choose the wrong magnetic order, or give one to a crystal that really has none."], "caution": "Some of these results are doubtful; see the notes after them.", "structure": {"cell": {"a": 5.125, "c": 6.635}, "sites": [["Cs", "1a", 0, 0, 0], ["Cr", "1d", "1/3", "2/3", 0.5], ["Os", "1f", "2/3", "1/3", 0.5], ["O", "6l", 0.3974, 0.0084, 0.6577]], "relaxed_in": "r²SCAN", "before_relaxation": {"source": "a calculated one from the Alexandria database", "space_group": "P312", "cell": {"a": 5.245, "c": 6.677}, "sites": [["Cs", "1a", 0, 0, 0], ["Cr", "1d", "1/3", "2/3", 0.5], ["Os", "1f", "2/3", "1/3", 0.5], ["O", "6l", 0.402, 0.0166, 0.6608]]}}, "values": {"formation_energy_eV_per_atom": -1.592, "energy_above_hull_meV_per_atom": 108, "cohesive_energy_eV_per_atom": 4.85, "band_gap_eV": 0.31, "gap_is_direct": false, "least_direct_gap_eV": 0.35, "density_g_per_cm3": 5.18, "volume_Å3_per_atom": 16.77, "magnetic_order": "antiferromagnetic", "kind_of_order_is_decided_in_this_method": false, "net_moment_μB_per_formula_unit": 0.0, "formation_energy_with_spin_orbit_eV_per_atom": -1.592, "band_gap_with_spin_orbit_eV": 0.24, "dimensions_of_bonding": 3, "is_polar": false, "nearest_neighbours_Å": {"Os–O": 1.86, "Cr–O": 1.92, "Cs–O": 3.04}, "neighbours": {"Cs": "6 O at 3.04 Å [6 more O at 3.85 Å]", "Cr": "6 O at 1.92 Å [CrO₆ octahedron, angles 76 to 100°]", "Os": "6 O at 1.86 Å [OsO₆ octahedron, angles 79 to 100°]", "O": "1 Os at 1.86 Å, 1 Cr at 1.92 Å (Os–O–Cr 103°) and 1 Cs at 3.04 Å"}, "shortest_distances_of_other_pairs_Å": {"Cr–Os": 2.96}, "lowest_mixture_of_other_formulas": [{"formula": "CsOs3O9", "space_group": "P6/mmm", "share_of_atoms": 0.456, "formation_energy_eV_per_atom": -1.286, "structure_is_by_analogy": true}, {"formula": "CsCr3O8", "space_group": "C2/m", "share_of_atoms": 0.351, "formation_energy_eV_per_atom": -2.076, "structure_is_by_analogy": true}, {"formula": "Cs2CrO4", "space_group": "Pnma", "share_of_atoms": 0.164, "formation_energy_eV_per_atom": -2.168, "structure_is_from": "the Materials Project"}, {"formula": "OsO4", "space_group": "C2/c", "share_of_atoms": 0.029, "formation_energy_eV_per_atom": -1.023, "structure_is_from": "the Materials Project"}], "energy_above_that_mixture_meV_per_atom": 108}, "notes_on_the_results": {"notes": ["Through its 6 O, Cr shares edges with 3 Os. Through its 6 O, Os shares edges with 3 Cr. That count leaves out Cs.", "The formation energy is relative to bcc Cs, antiferromagnetic bcc Cr, hcp Os and O₂ molecules.", "The CsCr₃O₈ in the mixture lies 7 meV per atom below a measured form, which is in space group Pnma (COD 1542252).", "The magnetic order is undecided, since the states that were compared may fill their orbitals differently.", "In its magnetic order, a distortion shifts atoms by up to 0.02 Å, which is averaged out in the structure that is given. Before that averaging, Cr has 6 O at 1.90 to 1.94 Å.", "Spin–orbit coupling changes the gap by at most a third, and on average narrows the direct gaps by under a third of the least one, so the bands are taken not to be inverted by it. Its band edges weren't searched for again with spin–orbit coupling, so its gap with that may be too wide.", "Without a U, the gap in r²SCAN of a compound with moments on an open d shell can be several times too narrow."]}, "run_times": {"relaxation_and_ground_state": ["The learned potential PET-OMat, first guess at the structure, which DFT may not use (9 atoms): 8 s on 4 vCPUs (AMD EPYC).", "r²SCAN single point, 11 runs: from 11 s (9 atoms, 150 k-points, light settings) to 31 s (9 atoms, 384 k-points, spin-polarised) on 4 vCPUs, summing to 3.4 min.", "r²SCAN single point, 11 runs (spin-polarised): from 7 s (18 atoms, 96 k-points, light settings) to 85 s (36 atoms, 75 k-points) on 16 vCPUs, summing to 3.9 min.", "r²SCAN relaxation, 4 runs: from 7 s (9 atoms, 294 k-points, 2 steps) to 49 s (36 atoms, 30 k-points, spin-polarised, 7 steps) on 16 vCPUs (AMD EPYC), summing to 88 s.", "r²SCAN relaxation (9 atoms, 150 k-points, 7 steps): 22 s on 4 vCPUs (Intel Xeon).", "r²SCAN single point, 2 runs (spin-polarised, light settings): 29 s (9 atoms, 150 k-points) and 31 s (18 atoms, 75 k-points) on 4 vCPUs.", "r²SCAN single point with band energies, 3 runs (36 atoms, spin-polarised): from 33 s (24 k-points, bands at 14 k-points) to 2.5 min (75 k-points, bands at 81 k-points) on 16 vCPUs (AMD EPYC), summing to 4.4 min.", "r²SCAN+SOC single point with band energies (36 atoms, 24 k-points, bands at 14 k-points): 87 s on 16 vCPUs (AMD EPYC).", "Together these used 3.3 vCPU-hours."]}}